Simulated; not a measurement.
{"material": "amorphous SiO₂/largely crystalline HfO₂ with an oxide layer of 50% Nb and 50% Zr", "family": "dipole layers between amorphous silica and largely crystalline hafnia", "design": {"dopant": "Nb", "codopant": "Zr", "share": 50}, "added_cations_1e14_per_cm2": {"Nb": 3.63, "Zr": 3.63}, "method": "Learned potentials made this structure. NEP89 quenched the two films, and PET-MAD relaxed them, and then, with every mass set to 25 u, melted the middle of the stack at 5000 K, held it at 3200 K for 4.5 ps, cooled it to 1400 K in 9 ps and then to 100 K, and relaxed it. r²SCAN at 500 eV (PAW, Γ point, dipole correction) then relaxed it for up to 12 steps, towards 0.12 eV/Å. Atoms tagged 0 stayed where the potentials put them, and those tagged 2 moved as one body. The undoped stacks' and crystalline oxides' values were calculated beforehand in the DFT code, with the same PAW files. A threshold shift is the vacuum step of a blank, which is the same stack with a layer of HfO₂, less this stack's.", "check_against_measurements": "This method missed its check: for six elements, differences between mean shifts were 0.32 V off, where 0.25 was allowed and predicting no change gives 0.44. That supports a large change's direction, and not its size. The other quantities are unchecked. No measured shift was compared for Nb. No measured shift was compared for Zr.", "limits": "There is no silicon channel, gate metal or fixed charge, and the layer was put at the interface by hand. The potentials have no explicit long-range electrostatics. PET-MAD's energies favour large dipoles more than r²SCAN's do, so it probably exaggerates differences between layers. The slab's free faces can set its gap. The melt's height is fixed by an assumed volume for each oxide, which the added thickness mostly repeats.", "note": "This is one small glass. Its step scatters from glass to glass by 0.6 to 1.2 V, depending on the layer, so only the mean of many is a prediction. A state's shares are as the DFT code divides it among the atoms, and another division would give other shares.", "zero_of_the_shifts": "The blank only adds HfO₂ to HfO₂, which should shift nothing, yet its vacuum step lies 0.26 ± 0.05 V from that of the stack with no layer, for an unknown cause. So the zero of these shifts is unsure by about that much, and those from the blank were mostly more negative than the measured ones. This layer's mean shift is negative from the blank and positive from the stack with no layer, so the calculation doesn't show which way it moves a threshold.", "threshold_shift_of_all_cells_V": {"mean": -0.132, "standard_error": 0.067, "cells": 126, "mean_from_the_stack_with_no_layer": 0.133}, "r2SCAN": {"vacuum_step_hafnia_less_silica_eV": -1.646, "slab_gap_eV": 3.449, "highest_filled_state_shares": {"O": 0.95, "Si": 0.0, "Hf": 0.04, "Zr": 0.0, "Nb": 0.0}, "lowest_empty_state_shares": {"O": 0.31, "Si": 0.0, "Hf": 0.02, "Zr": 0.02, "Nb": 0.65}, "threshold_shift_V": -0.357, "largest_force_left_eV_per_angstrom": 1.036, "dopants": {"Nb": {"effective_coordination_number": 5.05, "oxygen_bond_angstrom": 1.95, "share_of_its_oxygens_on_Si": 0.18, "share_of_its_oxygens_on_Hf": 0.41}, "Zr": {"effective_coordination_number": 6.08, "oxygen_bond_angstrom": 2.123, "share_of_its_oxygens_on_Si": 0.25, "share_of_its_oxygens_on_Hf": 0.62}}, "Si_O_Si_bridges": 45, "oxygens_on_one_Si": 7, "O_O_bonds": 0}, "structure_from_the_learned_potentials": {"cell_angstrom": [10.5, 10.5, 30.0], "elements": "O O Si O Si Si Si O O O O Si O O O O O O O Si O Si O Si O Si Si O O Si O Si O O O O O Si O O Si O Si Si O O Si O O O O Si Si O O O Si O Si O O O O O O O O Si O Si Si O Hf O O Hf O Hf O O Hf O Hf O O O O O Hf Hf O O Hf O O O O Hf O O Hf O O O O O O O Hf Hf O O O O Hf O Hf O Hf Hf O O Hf Hf Hf O O Hf O O Hf O Hf O O O O Hf O Hf O O O O O O Zr O Nb O Nb Zr O O O O O O Zr O O O Zr O O O O O Nb Nb", "tags": "01110001101101101001010101101101101111000100010111111011000110001001110122111111122221211221121121211211112212212122222112221121222221112211212111111111111111111111111111", "positions_angstrom": [[1.367, 3.552, 9.178], [9.666, 4.162, 9.824], [5.778, 4.525, 10.386], [3.16, 4.239, 13.464], [2.68, 0.043, 7.383], [1.785, 3.06, 7.682], [7.221, 2.867, 6.067], [8.312, 8.277, 16.582], [6.432, 8.656, 11.324], [1.906, 1.447, 7.615], [5.144, 2.301, 13.574], [3.827, 8.79, 12.454], [5.672, 4.278, 8.77], [0.601, 7.682, 11.894], [4.685, 7.479, 12.869], [3.459, 10.0, 8.729], [10.331, 1.891, 10.781], [0.466, 3.497, 6.757], [2.461, 7.602, 8.709], [10.05, 2.173, 14.591], [6.526, 1.433, 5.666], [1.171, 7.765, 13.432], [8.234, 2.994, 7.419], [7.655, 9.484, 10.666], [9.153, 5.465, 6.689], [6.042, 7.233, 12.028], [4.11, 3.095, 12.636], [6.089, 9.77, 6.9], [8.06, 0.401, 11.354], [8.244, 4.344, 15.718], [8.081, 5.749, 9.008], [10.458, 8.876, 10.991], [7.242, 3.993, 10.79], [5.876, 3.805, 6.28], [4.952, 1.679, 16.404], [8.91, 8.461, 10.745], [5.758, 6.09, 10.886], [0.383, 3.357, 10.406], [10.291, 7.312, 8.002], [7.688, 7.738, 7.478], [4.943, 3.433, 7.591], [0.046, 0.814, 15.22], [8.811, 6.591, 7.81], [9.366, 3.856, 6.537], [3.839, 0.305, 6.236], [3.637, 8.615, 10.856], [5.399, 0.698, 6.632], [0.997, 4.097, 11.713], [7.146, 6.906, 13.136], [9.562, 6.626, 14.292], [0.413, 8.552, 14.64], [8.459, 4.985, 10.398], [8.467, 5.991, 13.323], [5.242, 8.067, 8.69], [4.702, 3.697, 11.274], [8.918, 5.701, 11.777], [3.756, 8.474, 9.261], [8.5, 3.417, 5.148], [6.584, 8.789, 8.067], [2.43, 8.793, 13.233], [2.751, 3.867, 18.988], [1.533, 9.385, 7.087], [3.312, 3.668, 7.38], [7.314, 9.8, 9.116], [2.738, 2.222, 12.318], [0.505, 9.265, 9.48], [5.182, 1.82, 7.822], [9.51, 0.978, 11.842], [8.006, 4.671, 14.14], [1.786, 3.423, 12.928], [1.046, 8.33, 8.266], [10.482, 10.179, 11.967], [8.391, 9.625, 23.318], [4.893, 0.561, 24.845], [3.21, 6.541, 18.862], [1.25, 0.14, 19.353], [1.432, 9.32, 21.14], [4.766, 5.193, 19.318], [8.425, 6.744, 20.808], [4.893, 9.241, 21.197], [10.122, 2.727, 20.703], [10.139, 5.493, 23.036], [1.387, 4.374, 23.322], [3.141, 0.237, 23.034], [3.14, 5.485, 23.027], [10.081, 9.364, 19.314], [10.141, 0.242, 23.026], [5.661, 7.64, 17.144], [1.28, 5.367, 19.251], [6.641, 6.961, 24.418], [1.389, 0.559, 24.846], [4.915, 9.887, 17.753], [3.309, 2.296, 17.432], [1.386, 3.001, 24.796], [3.005, 0.735, 14.973], [4.586, 10.13, 12.966], [4.886, 3.003, 24.8], [8.505, 5.271, 19.252], [3.139, 2.959, 22.84], [1.364, 1.566, 20.88], [6.702, 2.683, 20.762], [8.388, 5.813, 24.852], [7.727, 0.414, 17.439], [7.542, 3.431, 18.948], [1.117, 5.774, 16.869], [1.415, 4.135, 21.156], [10.14, 8.216, 22.839], [6.64, 8.214, 22.835], [6.67, 7.734, 20.707], [10.141, 6.963, 24.424], [4.89, 5.812, 24.841], [8.392, 4.14, 21.16], [10.141, 2.966, 22.838], [8.386, 1.544, 21.049], [3.141, 6.958, 24.415], [3.14, 8.21, 22.831], [10.142, 1.709, 24.42], [6.642, 0.242, 23.028], [6.641, 1.707, 24.424], [3.084, 2.714, 20.771], [8.367, 9.292, 21.212], [8.392, 0.56, 24.846], [1.39, 9.624, 23.317], [3.141, 1.708, 24.424], [10.121, 7.937, 20.683], [4.819, 6.776, 20.808], [8.39, 8.255, 24.792], [3.075, 7.862, 20.756], [4.89, 8.253, 24.789], [8.392, 3.001, 24.794], [4.89, 4.37, 23.321], [6.641, 5.489, 23.03], [8.391, 4.376, 23.324], [6.533, 1.14, 19.394], [6.896, 9.02, 19.156], [1.381, 6.748, 20.774], [1.392, 8.253, 24.79], [4.892, 9.624, 23.318], [4.866, 4.149, 21.034], [8.42, 0.088, 19.56], [1.392, 5.812, 24.848], [6.579, 6.018, 19.197], [6.635, 2.963, 22.843], [1.712, 6.357, 14.057], [6.125, 10.002, 15.312], [1.816, 0.798, 17.443], [1.405, 10.005, 15.807], [10.104, 6.619, 18.952], [6.794, 9.26, 16.938], [9.204, 3.003, 15.688], [3.89, 8.118, 17.463], [6.643, 2.32, 17.466], [3.749, 6.247, 16.322], [3.188, 8.813, 15.984], [2.668, 3.579, 16.115], [3.243, 1.244, 19.307], [6.829, 3.799, 16.236], [10.234, 4.068, 19.177], [10.03, 7.256, 16.255], [3.058, 9.092, 19.137], [9.269, 1.816, 13.199], [8.788, 5.448, 16.803], [4.85, 0.053, 19.718], [4.869, 1.633, 21.144], [5.018, 3.286, 18.384], [0.717, 8.658, 17.114], [10.058, 1.312, 19.174], [0.798, 3.164, 14.152], [4.749, 0.681, 14.559], [2.407, 5.355, 15.571]]}, "structure_after_r2SCAN": {"cell_angstrom": [10.5, 10.5, 30.0], "elements": "O O Si O Si Si Si O O O O Si O O O O O O O Si O Si O Si O Si Si O O Si O Si O O O O O Si O O Si O Si Si O O Si O O O O Si Si O O O Si O Si O O O O O O O O Si O Si Si O Hf O O Hf O Hf O O Hf O Hf O O O O O Hf Hf O O Hf O O O O Hf O O Hf O O O O O O O Hf Hf O O O O Hf O Hf O Hf Hf O O Hf Hf Hf O O Hf O O Hf O Hf O O O O Hf O Hf O O O O O O Zr O Nb O Nb Zr O O O O O O Zr O O O Zr O O O O O Nb Nb", "tags": "01110001101101101001010101101101101111000100010111111011000110001001110122111111122221211221121121211211112212212122222112221121222221112211212111111111111111111111111111", "positions_angstrom": [[1.367, 3.552, 9.178], [9.56, 3.913, 9.762], [5.74, 4.515, 10.382], [3.243, 4.205, 13.276], [2.68, 0.043, 7.383], [1.785, 3.06, 7.682], [7.221, 2.867, 6.067], [8.881, 8.13, 16.518], [6.497, 8.586, 11.327], [1.906, 1.447, 7.615], [5.271, 2.13, 13.285], [3.784, 8.714, 12.438], [5.672, 4.278, 8.77], [0.73, 7.647, 11.8], [4.737, 7.485, 12.905], [3.459, 10.0, 8.729], [10.398, 1.741, 10.736], [0.466, 3.497, 6.757], [2.461, 7.602, 8.709], [10.295, 2.065, 14.557], [6.526, 1.433, 5.666], [0.968, 7.663, 13.443], [8.234, 2.994, 7.419], [7.695, 9.442, 10.656], [9.153, 5.465, 6.689], [6.061, 7.17, 12.018], [4.147, 2.936, 12.502], [6.089, 9.77, 6.9], [8.119, 0.337, 11.389], [8.651, 4.391, 15.522], [8.081, 5.749, 9.008], [10.503, 8.817, 10.97], [7.21, 4.046, 10.85], [5.876, 3.805, 6.28], [5.664, 1.646, 15.899], [8.949, 8.422, 10.727], [5.629, 6.067, 10.883], [0.353, 3.237, 10.355], [10.291, 7.312, 8.002], [7.688, 7.738, 7.478], [4.943, 3.433, 7.591], [0.509, 0.773, 15.109], [8.811, 6.591, 7.81], [9.366, 3.856, 6.537], [3.839, 0.305, 6.236], [3.6, 8.495, 10.851], [5.399, 0.698, 6.632], [0.926, 3.99, 11.676], [7.212, 6.69, 13.03], [9.861, 6.966, 13.782], [0.57, 8.628, 14.762], [8.471, 4.897, 10.319], [8.719, 6.066, 13.072], [5.242, 8.067, 8.69], [4.655, 3.58, 11.124], [9.092, 5.721, 11.542], [3.756, 8.474, 9.261], [8.5, 3.417, 5.148], [6.584, 8.789, 8.067], [2.395, 8.718, 13.277], [3.369, 3.781, 18.599], [1.533, 9.385, 7.087], [3.312, 3.668, 7.38], [7.314, 9.8, 9.116], [2.716, 2.135, 12.273], [0.505, 9.265, 9.48], [5.182, 1.82, 7.822], [9.594, 0.878, 11.847], [8.647, 4.731, 13.958], [1.827, 3.394, 12.849], [1.046, 8.33, 8.266], [10.533, 10.071, 12.0], [9.024, 9.53, 22.868], [5.526, 0.466, 24.395], [3.824, 6.41, 18.473], [1.886, 0.084, 19.003], [2.031, 9.231, 20.683], [5.401, 5.105, 18.823], [9.067, 6.698, 20.371], [5.522, 9.124, 20.763], [10.739, 2.66, 20.28], [10.771, 5.398, 22.586], [2.019, 4.279, 22.872], [3.774, 0.142, 22.583], [3.772, 5.39, 22.577], [10.724, 9.271, 18.73], [10.774, 0.148, 22.575], [6.014, 7.618, 16.868], [1.947, 5.254, 18.841], [7.273, 6.866, 23.968], [2.021, 0.464, 24.396], [5.48, 9.986, 17.27], [3.944, 2.106, 16.917], [2.019, 2.907, 24.346], [3.433, 1.052, 14.919], [4.523, 10.132, 12.73], [5.518, 2.908, 24.35], [9.106, 5.215, 18.873], [3.771, 2.864, 22.39], [1.993, 1.509, 20.483], [7.311, 2.619, 20.31], [9.02, 5.718, 24.402], [8.294, 0.282, 16.946], [8.123, 3.42, 18.53], [1.678, 5.524, 16.66], [2.042, 4.06, 20.728], [10.772, 8.121, 22.389], [7.272, 8.119, 22.385], [7.246, 7.632, 20.271], [10.773, 6.868, 23.974], [5.523, 5.717, 24.391], [9.011, 4.068, 20.731], [10.774, 2.872, 22.388], [8.995, 1.469, 20.595], [3.774, 6.863, 23.965], [3.773, 8.116, 22.381], [10.774, 1.615, 23.97], [7.274, 0.147, 22.578], [7.274, 1.613, 23.973], [3.734, 2.635, 20.31], [9.064, 9.245, 20.735], [9.024, 0.465, 24.396], [2.023, 9.53, 22.867], [3.773, 1.613, 23.974], [10.748, 7.909, 20.218], [5.44, 6.642, 20.399], [9.022, 8.16, 24.341], [3.717, 7.727, 20.309], [5.522, 8.158, 24.339], [9.025, 2.906, 24.344], [5.522, 4.275, 22.871], [7.274, 5.394, 22.58], [9.023, 4.282, 22.873], [7.186, 1.114, 18.899], [7.38, 9.03, 18.801], [1.964, 6.684, 20.318], [2.025, 8.158, 24.34], [5.524, 9.529, 22.867], [5.518, 4.05, 20.562], [9.038, 0.027, 19.102], [2.025, 5.717, 24.397], [7.204, 5.991, 18.779], [7.268, 2.868, 22.392], [1.73, 6.323, 14.042], [6.663, 9.813, 14.857], [2.37, 0.588, 17.092], [2.021, 9.954, 15.407], [10.701, 6.636, 18.444], [7.312, 9.168, 16.543], [9.315, 2.847, 15.632], [4.255, 8.253, 16.919], [7.291, 2.301, 17.011], [4.093, 6.492, 15.777], [4.1, 9.238, 15.319], [3.39, 3.629, 15.859], [3.863, 1.16, 18.861], [7.188, 4.056, 16.033], [10.824, 4.038, 18.788], [10.682, 7.205, 16.303], [3.76, 9.024, 18.75], [9.46, 1.725, 13.206], [9.425, 5.412, 16.509], [5.519, -0.037, 19.282], [5.52, 1.518, 20.691], [5.607, 3.133, 17.967], [2.096, 8.252, 16.716], [10.683, 1.244, 18.771], [0.938, 3.208, 14.167], [5.115, 0.465, 14.348], [2.886, 5.297, 15.243]]}, "run_times": ["melt and quench of 2 cells with the learned potential PET-MAD, 64 runs (170 atoms): 2,002 to 7,638 s each on 4 vCPUs (AMD EPYC, Intel Xeon).", "r²SCAN relaxation, 128 runs (170 atoms): 120 to 1,322 s each on 16 vCPUs (AMD EPYC, Intel Xeon).", "HSE06 single point, 4 runs (170 atoms): 693 to 792 s each on 16 vCPUs (AMD EPYC)."]}